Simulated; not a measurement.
{"formula": "CaYIn2", "space_group": "P4/mmm", "property": "Bader charges", "method": {"name": "r²SCAN, with Bader's analysis of the density", "program": "our DFT code", "known_error": "In our tests on over 100 crystals, our DFT code's and VASP's mean charges of an element differed by 0.01 e in the median, and by about 0.3 e at most, in perchlorates, where our DFT code's match a calculation with all the electrons."}, "notes": ["A Bader charge is not an oxidation state: in a salt it's usually smaller, and in an alloy it also counts how the atoms share the space.", "Our own script averages the atoms' charges, and gives any maximum of the density on a bond between two like atoms of a non-metal or metalloid to those atoms.", "Electrons between the atoms, as in an electride, count as an atom's unless the density has a maximum there."], "caution": "The crystal's structure or ground state is in some doubt; see the notes after the results.", "structure": {"cell": {"a": 3.765, "c": 7.705}, "sites": [["Ca", "1a", 0, 0, 0], ["Y", "1b", 0, 0, 0.5], ["In", "2h", 0.5, 0.5, 0.2557]], "relaxed_in": "r²SCAN", "starting_structure": "a calculated one from the Alexandria database"}, "values": {"mean_charges_e": {"Ca": 1.3, "Y": 1.43, "In": -1.37}, "mean_basin_volumes_Å3": {"Ca": 15.3, "Y": 18.7, "In": 37.6}}, "ground_state": {"method": "r²SCAN", "program": "our DFT code", "energy_above_hull_meV_per_atom": 9, "magnetic_order": "none"}, "notes_on_the_results": {"notes": ["The remaining notes are on the crystal's structure and ground state.", "Learned potentials relaxed some other structures of this formula and put them higher, and DFT didn't calculate them, so one may still be lower."]}, "run_times": {"this_property": ["Our DFT code, r²SCAN single point with Bader charges (4 atoms, 1,960 k-points): 17 s on 4 vCPUs (AMD EPYC)."]}}